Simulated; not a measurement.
{"formula": "VPd6Cd", "space_group": "P4/mmm", "property": "magnetic ground state among collinear orders", "method": {"name": "r²SCAN", "program": "dft", "known_error": "On metals of V to Ni other than oxides and halides in our tests, it told rightly whether a magnet has a net moment or is an antiferromagnet in 82 of 96, made strong magnets' net moments 14% too large on average, and gave moments to 13 of 22 that have no magnetic order. Its competing phases and elements may have used any of our builds. Put on one zero, their energies agreed within 0.13 meV per atom in nine of ten, but about one magnetic run in fifty ended in another state."}, "notes": ["The moments are spins alone, and a site's is that within a sphere whose radius is about 0.4 of its atom's shortest bond.", "Plain r²SCAN's moments in the antiferromagnetic metals that we tested were about right where the measured ones are large, but 1 to 2 μB too high where those are about 2 μB or less. Plain r²SCAN also gives moments, small or large, to many metals that have no magnetic order."], "caution": "Some of these results are doubtful; see the notes after them.", "structure": {"cell": {"a": 3.922, "c": 7.878}, "sites": [["V", "1a", 0, 0, 0], ["Pd", "1c", 0.5, 0.5, 0], ["Pd", "1d", 0.5, 0.5, 0.5], ["Pd", "4i", 0, 0.5, 0.2358], ["Cd", "1b", 0, 0, 0.5]], "relaxed_in": "r²SCAN", "starting_structure": "a calculated one from the Alexandria database"}, "values": {"magnetic_order": "antiferromagnetic", "kind_of_order_is_decided_in_this_method": true, "net_moment_μB_per_formula_unit": 0.0, "site_moments_μB": {"V": [1.34, -1.34]}, "list_of_orders": [{"order": "the ground state's order (spins opposed in all of the V–V pairs at 3.92 Å and all at 7.86 Å)", "energy_meV_per_magnetic_atom": -52}, {"order": "spins opposed in all of the V–V pairs at 3.92 Å and none at 7.86 Å", "energy_meV_per_magnetic_atom": -47}, {"order": "spins opposed in none of the V–V pairs at 3.92 Å and all at 7.86 Å (0.9 μB on V)", "energy_meV_per_magnetic_atom": -7.3}, {"order": "spins opposed in half of the V–V pairs at 3.92 Å and all at 7.86 Å (1.0 μB on V)", "energy_meV_per_magnetic_atom": -4.0}, {"order": "parallel spins (0.8 μB on V)", "energy_meV_per_magnetic_atom": 0}]}, "ground_state": {"method": "r²SCAN", "program": "dft", "energy_above_hull_meV_per_atom": 0}, "notes_on_the_results": {"notes": ["By their coarse meshes of k-points, the list's energies can be several meV off.", "Spins are opposed in all of the V–V pairs at 3.92 Å and in none at 5.55 Å. The spins form alternating (111) layers, 2.6 Å apart.", "This is the lowest state found from seven collinear starts. The list's distances and energies, per V, are from rougher runs with fewer k-points, on the structure relaxed from parallel spins. With the two compared states relaxed and with the full k-points, this state lies 54 meV per V below parallel spins. The list leaves out further states, from +1.1 up."]}}